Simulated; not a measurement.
{"step": "CoH(PF3)2* → CoH(PF3)* + PF3*", "face": "CoSi(100)", "about": "Part of a network of reactions for the thermal atomic layer deposition of CoSi on itself. The slab was cut from the crystal at rev-vdW-DF2's lattice (a = 4.419 Å), and is 7.5 Å thick, with its lowest 50% of atoms held and Co and Si outermost. In rev-vdW-DF2 it had the lowest surface energy, by only 1 to 3%, of 29 endings of 6 low-index faces that aren't polar, each in its smallest cell, at chemical potentials midway between those of the film's equilibria with its two neighbouring solids. In rev-vdW-DF2's tests of this slab with Cl, CO and an adatom, a finer k-mesh than the energies' moved an energy of adsorption by up to 0.008 eV (0.5%), a wider cell (where the site was the same) by 0.005 eV (0.3%), and more held layers by 0.01 eV (0.7%), where the percentages are of those energies' mean size. The clean slab has no moment in rev-vdW-DF2, but r²SCAN+rVV10 has a magnetic state that is 20 meV an atom lower, which isn't used.", "method": "Plane-wave PAW DFT in our DFT code. rev-vdW-DF2 made the structures and vibrations, from starts that learned potentials proposed, and r²SCAN+rVV10, optB88-vdW and RPBE are single points on those structures. optB88-vdW is close kin to rev-vdW-DF2, so their agreement shows little, and RPBE has no dispersion, so it binds large fragments too weakly. A star marks what is adsorbed. Each fragment is alone in its cell on a clean face, where a film that grows is crowded and rough. Energies are electronic, with no zero-point energy unless they say so. The slab is Co48Si48, with its lowest 48 atoms held, in a cell of 1.17 nm² by 25 Å, with a dipole correction. Its k-mesh is 2×2 shifted for structures and 3×3 for energies, which are extrapolated from a Gaussian smearing of 0.2 eV. Each energy had a search for lower electronic states. rev-vdW-DF2's also tested for a magnet, and the other methods have spin only where it found one. Wavenumbers are with the slab held still, so by the reduced mass the stretch of a bond to one of its atoms is too low, by up to about half where that atom is much the lighter. Reactants and products are each at their lowest found, and apart, from runs that aren't among those timed here. Atoms count as bonded within 1.22 times the sum of their covalent radii plus 0.1 Å, and hollows of different stacking aren't told apart.", "search": "The learned potential PET-MAD began 18 scans and 40 guesses with the bonds half made, and refined the lowest, which it also tried at 24 other places. Another learned potential climbed from 32 copies of the lowest tops. DFT tried 1 of the lowest paths, and a lower one may exist. Moves between sites and conformers are taken to be faster than the step. One calculator jumped between all these structures, which is the likely cause of any warning on its trajectory's energy.", "known_errors": ["Against 15 barriers of small molecules on Ru, Rh, Ir and NiAl, derived from measurements (three are those of functionals that match molecular beams, one of them RPBE), the mean absolute error was 0.41 eV (46% of the mean size) in rev-vdW-DF2, 0.50 (55%) in r²SCAN+rVV10, 0.35 (39%) in optB88-vdW and 0.16 (18%) in RPBE. On average rev-vdW-DF2 put the 7 from the gas 0.56 eV (77%) too low, the 5 splittings on the surface 0.29 eV (31%) too low and the 3 recombinations 0.28 eV (22%) too high. In rev-vdW-DF2, 29 differences between them of over 0.2 eV (0.87 on average) were 58% off, and 86% had the right sign. So rev-vdW-DF2 missed our pass mark (0.2 eV and 25%, with differences under 50% off and 85% right in sign). RPBE met it. Trends between faces are barely tested. No measured case had a halogen, a precursor or a large ligand, or was on Mo or a silicide.", "In all 26 whole reactions that were checked against tabulated enthalpies (of metal halides, carbonyls and RuO₄), all four methods put the way from the gaseous precursor to the film too far uphill, by a mean 1.6 to 1.9 eV a molecule (47% to 57% of the mean size). Their spread doesn't show this error, and how it's shared among the steps is unknown.", "A random 162 steps were searched again on PET-MAD alone, about three times as hard and from another seed. In rev-vdW-DF2 its top was over 0.1 eV lower (about 14% of a typical barrier) in 24, and that much higher in 11. Only 10 of the lower ones were converged saddles that lead to the products, and those were at most 0.5 eV lower.", "As a test of the program alone, VASP made r²SCAN+rVV10 single points on the same structures for 1099 steps of smaller fragments without spin. Its barriers differed from our DFT code's by a mean 0.004 eV (0.6% of their mean size), and by at most 0.03."], "outcome": "The top is a saddle that was converged on DFT's forces, with a negative curvature along its mode. DFT relaxations from its two sides gave the structures before and after it. Those could stop at 0.05 eV/Å, so either may be a shelf and no true minimum.", "top_above_the_reactants_eV": {"r²SCAN+rVV10": 0.95, "optB88-vdW": 0.79, "RPBE": 0.68}, "reaction_energy_eV": {"rev-vdW-DF2": -0.28, "r²SCAN+rVV10": -0.26, "optB88-vdW": -0.28, "RPBE": -0.48, "range": "0.22 eV, 68% of their mean size (0.02 eV without RPBE)", "signs": "agree"}, "rates": {"about": "By transition-state theory, at kT/h over the highest in free energy of the top and the two sides, with no tunnelling, diffusion or count of equivalent paths. Where two fragments meet, a constant is per site, and is to be multiplied by both coverages. The adsorbate's atoms vibrate harmonically on a rigid slab, with imaginary modes and those under 50 cm⁻¹ raised to that, which understates the entropy of what is loosely bound.", "°C": [200, 300, 400], "forward": {"rev-vdW-DF2_zero_point_change_to_the_top_eV": -0.02, "rev-vdW-DF2_prefactor_over_the_top_at_300_°C_per_s": "3.8e+12", "log10_rate_constant_per_s": {"rev-vdW-DF2": [4.2, 5.6, 6.7], "r²SCAN+rVV10": [2.7, 4.4, 5.7], "optB88-vdW": [4.4, 5.8, 6.9], "RPBE": [5.5, 6.8, 7.7], "range": [2.8, 2.4, 2.0], "range_without_RPBE": [1.7, 1.4, 1.2]}}, "backward": {"rev-vdW-DF2_zero_point_change_to_the_top_eV": -0.02, "rev-vdW-DF2_prefactor_over_the_top_at_300_°C_per_s": "1.6e+12", "log10_rate_constant_per_s": {"rev-vdW-DF2": [0.8, 2.8, 4.2], "r²SCAN+rVV10": [-0.4, 1.8, 3.3], "optB88-vdW": [1.0, 3.0, 4.4], "RPBE": [0.0, 2.2, 3.7], "range": [1.4, 1.2, 1.1], "range_without_RPBE": [1.4, 1.2, 1.1]}}}, "in_rev-vdW-DF2": {"apart": {"CoH(PF3)2*": "Co to 3 Co and 2 Si; H to 1 Co", "CoH(PF3)*": "Co to 3 Co and 2 Si; H to 1 Co", "PF3*": "P to 1 Co"}, "along_the_path": {"before": {"eV_against_the_top_on_the_structures_mesh": -0.17, "parting_Co1–P7_Å": 2.07, "bonded": "Co to 3 Co and 2 Si; H to 1 Si"}, "top": {"eV_against_the_top_on_the_structures_mesh": 0.0, "parting_Co1–P7_Å": 2.2, "bonded": "Co to 2 Co and 2 Si; P to 1 Co; H to 1 Si"}, "after": {"eV_against_the_top_on_the_structures_mesh": -0.74, "parting_Co1–P7_Å": 4.0, "bonded": "Co to 2 Co and 2 Si; P to 1 Co; H to 1 Si"}}, "at_the_top": {"bonds_to_the_slab_Å": {"Co1–Si(s)": [2.29, 2.72], "Co1–Co(s)": [2.4, 2.61], "P7–Co(s)": [2.36], "H10–Si(s)": [1.72]}, "own_bonds_Å": {"Co1–P3": 2.05, "F2–P3": 1.59, "P3–F4": 1.58, "P3–F5": 1.58, "Co1–P7": 2.2, "F6–P7": 1.63, "P7–F8": 1.59, "P7–F9": 1.61, "Co1–H10": 1.64}, "bader_charge_e": -0.66, "bader_charges_e": {"Co1": 0.03, "P3": 2.34, "F4": -0.79, "F5": -0.8, "F6": -0.8, "P7": 2.18, "F8": -0.8, "F9": -0.79}, "work_function_eV": {"clean": 4.79, "with_it": 5.59}, "d_band_centre_of_the_bonded_atoms_when_clean_eV": -1.2, "largest_move_of_a_slab_atom_Å": 0.21, "wavenumbers_cm-1": "45i 24 34 37 49 78 83 110 145 170 193 202 235 266 306 337 360 362 384 484 504 510 674 739 795 796 821 838 1053 1285", "structure_Å": "Co1 0.00 0.00 1.34; F2 2.23 -1.51 2.96; P3 0.71 -1.08 2.93; F4 0.66 -0.47 4.39; F5 0.08 -2.49 3.28; F6 -2.80 2.20 2.49; P7 -1.64 1.07 2.34; F8 -2.37 0.03 3.29; F9 -0.75 1.88 3.40; H10 1.12 1.16 1.64; Co(s) 0.29 0.15 -1.04; Si(s) -1.23 -1.40 0.00; Si(s) 1.78 1.66 0.14; Co(s) -2.13 0.77 0.04"}}, "run_times": ["a search for a fragment's poses with the learned potential PET-MAD (106 atoms): 1,039 s on 16 vCPUs (AMD EPYC).", "a search for a step's saddles with the learned potential PET-MAD (106 atoms): 1,778 s on 16 vCPUs (AMD EPYC).", "rev-vdW-DF2 search for a saddle and its ends in our DFT code, with the learned potential PET-MAD choosing the steps, 2 runs (106 atoms): 754 to 2,364 s each on 16 vCPUs (Intel Xeon).", "rev-vdW-DF2 relaxation of a slab in our DFT code (96 atoms): 26 s on 16 vCPUs (AMD EPYC).", "rev-vdW-DF2 single point on a slab in our DFT code, with a search for lower electronic states, 3 runs (96 to 106 atoms): 18 to 744 s each on 16 vCPUs (AMD EPYC, Intel Xeon).", "r²SCAN+rVV10 single point on a slab in our DFT code, with a search for lower electronic states, 2 runs (96 to 106 atoms): 173 to 1,025 s each on 16 vCPUs (AMD EPYC, Intel Xeon).", "optB88-vdW single point on a slab in our DFT code, with a search for lower electronic states, 2 runs (96 to 106 atoms): 42 to 170 s each on 16 vCPUs (AMD EPYC, Intel Xeon).", "RPBE single point on a slab in our DFT code, with a search for lower electronic states, 2 runs (96 to 106 atoms): 36 to 97 s each on 16 vCPUs (AMD EPYC, Intel Xeon).", "searches for saddles and their ends with a learned potential, and not DFT (106 atoms): 37 s on one shared H100.", "rev-vdW-DF2 force constants of an adsorbate by finite differences in our DFT code, 2 runs (106 atoms): 450 to 706 s each on 16 vCPUs (AMD EPYC, Intel Xeon)."]}